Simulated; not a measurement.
{"formula": "NaV2O5", "space_group": "Pmn2_1", "property": "phonon spectrum", "method": {"name": "harmonic phonons by finite displacements in r²SCAN+U", "program": "Our DFT code for the forces and phonopy 4.13 for the interpolation, with our own scripts for the force constants and sums", "known_error": "In our tests of r²SCAN, 11 of 136 crystals with a measured structure had an imaginary mode, and in 7 crystals whose lowest mode was at 20i to 73i cm⁻¹, VASP's lay within 9 cm⁻¹ of it."}, "notes": ["The force constants are from frozen waves at 8 distinct wavevectors, on a superlattice that is at least 7 Å across.", "Its magnetic state has less symmetry than its space group, as has any distortion that comes with it, which can split modes, and where it makes two kinds of one named point, the softer is listed.", "The LO–TO splitting is from Born charges and ε∞ found by perturbation theory in our DFT code with PBEsol+U, on the crystal as relaxed in PBEsol+U, with a U of 2.4 eV on V, so the longitudinal modes and the highest frequency are less sure than the rest.", "The optical frequencies at Γ are without the shift of the longitudinal modes.", "The zone's boundary is listed only where a wave doubles the cell.", "The dispersion's lines are in the reciprocal axes of the conventional cell, and run from Γ up to the wave that doubles the primitive cell. A point with * is interpolated, which is least sure for the lowest branches, and can make a real mode imaginary. At ζ = 0 the longitudinal modes have their shift for that direction. On a superlattice under 10 Å across, a low mode with * can be off by half or more, as one was in our test of HfVGe. The moments make some equivalent directions unlike. Each line is only one of those, and its indices don't say which.", "A negative frequency is an imaginary one.", "Wavevectors q are in the reciprocal axes of the conventional cell.", "The remaining notes are on the crystal's structure and ground state.", "r²SCAN+U can choose the wrong magnetic order, or give one to a crystal that really has none.", "A U can give moments to a compound with one d electron that really has none, as it does the metal SrVO₃, and VO₂, whose ions really pair."], "caution": "Some of these results are doubtful; see the notes after them.", "structure": {"cell": {"a": 3.592, "b": 4.828, "c": 11.264}, "sites": [["Na", "2a", 0, 0.1389, 0], ["V", "2a", 0, 0.388, 0.3529], ["V", "2a", 0, 0.3943, 0.6556], ["O", "2a", 0, 0.0567, 0.372], ["O", "2a", 0, 0.0639, 0.6392], ["O", "2a", 0, 0.4834, 0.8268], ["O", "2a", 0, 0.4901, 0.1825], ["O", "2a", 0, 0.5211, 0.5087]], "relaxed_in": "r²SCAN+U (U = 1 eV on V)", "starting_structure": "a calculated one from the Materials Project"}, "values": {"has_imaginary_modes": true, "most_imaginary_frequency_cm-1": -50, "most_imaginary_at": "q = (1/2, 1/2, 1/2)", "highest_frequency_cm-1": 1058, "optical_frequencies_at_gamma_cm-1": [88, 92, 95, 110, 133, 139, 155, 162, 171, 180, 183, 190, 191, 203, 224, 230, 242, 256, 258, 268, 290, 300, 308, 312, 357, 374, 377, 386, 430, 447, 449, 521, 532, 536, 555, 568, 589, 596, 671, 688, 691, 961, 978, 990, 1009], "highest_longitudinal_frequency_at_gamma_cm-1": 1056, "frequencies_at_zone_boundary_cm-1": {"q = (1/2, 1/2, 1/2)": [-50, -50, 95, 95, 120, 120, 125, 125, 142, 142, 165, 165, 188, 188, 202, 202, 236, 236, 246, 246, 301, 301, 328, 328, 336, 336, 359, 359, 378, 378, 417, 417, 431, 431, 484, 484, 525, 525, 573, 573, 652, 652, 727, 727, 978, 978, 1004, 1004], "q = (1/2, 1/2, 0)": [-49, -46, 97, 97, 113, 114, 130, 130, 140, 140, 164, 164, 190, 190, 207, 207, 229, 230, 250, 250, 293, 296, 305, 308, 350, 350, 358, 359, 398, 398, 419, 420, 426, 428, 477, 478, 522, 523, 576, 577, 651, 652, 726, 728, 978, 978, 1004, 1004], "q = (1/2, 0, 0)": [-8, 29, 116, 116, 124, 124, 133, 133, 159, 159, 162, 162, 201, 201, 210, 210, 234, 235, 257, 257, 292, 294, 301, 302, 326, 326, 357, 358, 398, 398, 421, 422, 432, 433, 482, 483, 529, 529, 579, 579, 653, 654, 745, 748, 959, 960, 980, 980], "q = (1/2, 0, 1/2)": [10, 10, 119, 119, 122, 122, 137, 137, 158, 158, 159, 159, 201, 201, 201, 201, 248, 248, 252, 252, 294, 294, 315, 315, 332, 332, 358, 358, 373, 373, 419, 419, 435, 435, 489, 489, 533, 533, 574, 574, 654, 654, 747, 747, 959, 959, 980, 980], "q = (0, 0, 1/2)": [42, 42, 62, 62, 97, 97, 135, 135, 144, 144, 151, 151, 183, 183, 187, 187, 225, 225, 235, 235, 252, 252, 284, 284, 287, 287, 357, 357, 376, 376, 416, 416, 447, 447, 532, 532, 562, 562, 588, 588, 657, 657, 690, 690, 967, 967, 1002, 1002], "q = (0, 1/2, 0)": [43, 72, 80, 90, 110, 113, 116, 142, 143, 148, 151, 152, 170, 172, 177, 188, 195, 223, 226, 239, 256, 259, 268, 282, 291, 300, 312, 354, 370, 374, 396, 437, 441, 444, 521, 533, 536, 555, 568, 598, 599, 639, 687, 690, 983, 1005, 1036, 1058], "q = (0, 1/2, 1/2)": [72, 72, 94, 94, 108, 108, 130, 130, 141, 141, 152, 152, 174, 174, 176, 176, 212, 212, 240, 240, 244, 244, 270, 270, 278, 278, 366, 366, 372, 372, 406, 406, 442, 442, 532, 532, 562, 562, 587, 587, 614, 614, 689, 689, 998, 998, 1034, 1034]}, "dispersion_cm-1": {"(ζ, 0, 0)": {"ζ = 0": [0, 0, 0, 88, 92, 95, 110, 133, 139, 155, 163, 171, 183, 190, 190, 191, 203, 224, 230, 242, 256, 258, 268, 294, 300, 308, 312, 357, 375, 386, 387, 430, 447, 449, 521, 532, 536, 555, 589, 596, 671, 688, 691, 769, 961, 978, 990, 1009], "ζ = 5/24*": [-40, 37, 86, 88, 105, 123, 131, 137, 144, 164, 172, 178, 188, 194, 209, 214, 219, 223, 234, 257, 260, 264, 282, 294, 301, 330, 345, 353, 374, 388, 406, 421, 423, 447, 495, 497, 540, 548, 583, 600, 638, 677, 737, 766, 959, 972, 985, 1000], "ζ = 1/4*": [-38, 21, 89, 98, 111, 133, 135, 139, 149, 159, 169, 173, 190, 196, 211, 219, 222, 230, 238, 259, 266, 268, 288, 292, 298, 335, 357, 360, 372, 387, 416, 418, 420, 444, 488, 491, 537, 545, 579, 595, 641, 674, 742, 764, 959, 970, 983, 997], "ζ = 1/2": [-8, 29, 116, 116, 124, 124, 133, 133, 159, 159, 162, 162, 201, 201, 210, 210, 234, 235, 257, 257, 292, 294, 301, 302, 326, 326, 357, 358, 398, 398, 421, 422, 432, 433, 482, 483, 529, 529, 579, 579, 653, 654, 745, 748, 959, 960, 980, 980]}, "(0, ζ, 0)": {"ζ = 0": [0, 0, 0, 88, 92, 95, 110, 133, 139, 155, 163, 178, 180, 183, 191, 201, 220, 224, 230, 242, 256, 258, 268, 290, 300, 308, 312, 357, 375, 377, 386, 430, 449, 451, 521, 536, 538, 555, 568, 596, 597, 672, 688, 691, 961, 983, 1009, 1056], "ζ = 1/24*": [-11, 8, 17, 87, 92, 94, 111, 133, 139, 155, 162, 178, 180, 183, 191, 200, 220, 224, 230, 242, 256, 258, 268, 290, 300, 308, 312, 357, 374, 377, 386, 430, 449, 451, 521, 536, 538, 555, 568, 596, 597, 671, 688, 691, 962, 984, 1010, 1056], "ζ = 1/4*": [39, 48, 58, 72, 95, 101, 124, 129, 145, 153, 159, 170, 174, 184, 184, 188, 207, 226, 232, 235, 255, 261, 268, 287, 295, 304, 310, 357, 372, 376, 389, 433, 445, 449, 521, 534, 537, 555, 568, 597, 598, 655, 687, 691, 973, 994, 1022, 1058], "ζ = 1/2": [43, 72, 80, 90, 110, 113, 116, 142, 143, 148, 151, 152, 170, 172, 177, 188, 195, 223, 226, 239, 256, 259, 268, 282, 291, 300, 312, 354, 370, 374, 396, 437, 441, 444, 521, 533, 536, 555, 568, 598, 599, 639, 687, 690, 983, 1005, 1036, 1058]}, "(0, 0, ζ)": {"ζ = 0": [0, 0, 0, 88, 92, 95, 110, 135, 139, 155, 163, 171, 180, 183, 190, 191, 203, 224, 230, 243, 256, 259, 268, 290, 300, 310, 328, 357, 375, 377, 386, 432, 447, 450, 532, 534, 555, 568, 589, 595, 612, 671, 688, 691, 961, 978, 990, 1009], "ζ = 1/4*": [22, 33, 45, 74, 83, 109, 115, 136, 143, 150, 159, 163, 182, 183, 185, 190, 209, 227, 238, 239, 246, 259, 275, 289, 292, 295, 346, 358, 375, 377, 397, 428, 448, 448, 531, 534, 557, 566, 588, 589, 631, 669, 688, 691, 963, 974, 995, 1007], "ζ = 1/2": [42, 42, 62, 62, 97, 97, 135, 135, 144, 144, 151, 151, 183, 183, 187, 187, 225, 225, 235, 235, 252, 252, 284, 284, 287, 287, 357, 357, 376, 376, 416, 416, 447, 447, 532, 532, 562, 562, 588, 588, 657, 657, 690, 690, 967, 967, 1002, 1002]}}, "density_of_states": {"bin_width_cm-1": 100, "percent_of_modes": [5, 23, 19, 14, 10, 10, 5, 3, 0, 5, 3], "percent_imaginary": 2.2}, "mean_frequency_cm-1": null, "zero_point_energy_meV_per_atom": null, "vibrational_entropy_J_per_K_mol_atoms": null, "isochoric_heat_capacity_J_per_K_mol_atoms": null}, "measured": ["The measured highest Raman-active phonon that isn't an LO mode is 970 cm⁻¹, at room temperature, by Raman scattering, on a single crystal, for the crystal whose published structure has space group Pmmn (Popova et al., arXiv:cond-mat/9807369, 1998).", "A measured frequency includes anharmonicity, which a harmonic one leaves out, and a mode that the measurement doesn't see can lie higher.", "Measured on NaV2O5 (alpha' high-temperature orthorhombic, Pmmn): highest zone-centre phonon 970 cm⁻¹ (single crystal, 300 K, polarized Raman scattering).", "Measured on NaV2O5 (Pmmn): highest zone-centre phonon 969 cm⁻¹ (Raman scattering)."], "ground_state": {"method": "r²SCAN+U", "program": "our DFT code", "energy_above_hull_meV_per_atom": 0, "magnetic_order": "antiferromagnetic"}, "notes_on_the_results": {"notes": ["There are imaginary modes at 3 of the 8 wavevectors that were calculated. The lowest calculated mode is 50i cm⁻¹ at q = (1/2, 1/2, 1/2). It has 73% of its kinetic energy on V and 26% on O. V moves furthest. So the crystal would distort at 0 K, unless zero-point motion prevents it. Heat can make such a structure stable, which harmonic phonons can't show.", "The sums over the modes don't count as values, since they need every mode to be real. With every imaginary mode, which is 2.2% of all, taken as a real one of the same size, the sums over the zone give a mean frequency of 374 cm⁻¹, a zero-point energy of 69.6 meV per atom, and at 298 K an entropy of 20.7 and a heat capacity of 18.7 J/(K·mol of atoms). The lowest gap in the spectrum runs from 451 to 472 cm⁻¹.", "The forces are those of its calculated antiferromagnetic order at 0 K."]}, "run_times": {"this_property": ["Our DFT code, r²SCAN+U single point, 222 runs (spin-polarised): from 22 s (32 atoms, 72 k-points) to 3.5 min (64 atoms, 36 k-points) on 16 vCPUs, summing to 4.1 h.", "Our DFT code, PBEsol+U single point, 2 runs (32 atoms, 24 k-points, spin-polarised): 28 to 58 s each on 4 vCPUs (Intel Xeon).", "Our DFT code, PBEsol+U single point (32 atoms, 108 k-points, spin-polarised): 30 s on 16 vCPUs (AMD EPYC).", "Our DFT code, PBEsol+U search for the lowest filling of the orbitals (32 atoms, 8 k-points, spin-polarised, light settings): 59 s on 4 vCPUs (Intel Xeon).", "Our DFT code, PBEsol+U relaxation (32 atoms, 24 k-points, spin-polarised, 9 steps): 66 s on 16 vCPUs (Intel Xeon).", "Our DFT code, PBEsol+U single point with band energies, 3 runs (32 atoms, 108 k-points, spin-polarised): from 33 s (bands at 17 k-points) to 51 s (bands at 87 k-points) on 16 vCPUs (AMD EPYC), summing to 2.0 min.", "Our DFT code, PBEsol+U DFPT permittivity and Born charges with their ground state (32 atoms, 60 k-points, further k-points of its own for the field's response, spin-polarised): 2.1 min on 16 vCPUs (AMD EPYC).", "phonopy, phonon spectrum and thermal properties from given force constants (16 atoms): 6 s on 4 vCPUs (AMD EPYC).", "phonopy, phonon density of states from given force constants (16 atoms): 3 s on 4 vCPUs (AMD EPYC).", "phonopy, phonon dispersion from given force constants (16 atoms): 2 s on 4 vCPUs (AMD EPYC).", "Together these used 67 vCPU-hours."]}}